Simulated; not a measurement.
{"formula": "Y6GaTe3Se2", "space_group": "C2/m", "property": "relaxed structure and formation energy", "method": {"name": "r²SCAN+rVV10", "program": "dft"}, "notes": ["A learned potential took the relaxation's first steps, and DFT finished it. No distortion of lower symmetry was looked for, except any that an order of spins or orbitals brings, so the crystal may be unstable against one.", "The values with spin–orbit coupling rest on a further run, with no atom moved. All the others leave it out.", "The hull is built from a list of measured and predicted phases of these elements, in the same method. Most of those were relaxed by a learned potential and then loosely by DFT, which in a few left the potential's cell as it was.", "In our tests the cohesive energies of 22 transition metals missed by 0.4 eV per atom on average, and a compound carries its elements' errors in proportion.", "The states at the Fermi level are averaged over about 0.1 eV.", "A label such as Y1 counts that element's sites, in the structure's order.", "Our list of phases has no other structure of this formula, so none was compared."], "values": {"formation_energy_eV_per_atom": -1.658, "energy_above_hull_meV_per_atom": 0, "cohesive_energy_eV_per_atom": 5.16, "band_gap_eV": 0.0, "states_at_fermi_level_per_eV_per_atom": 0.39, "unenhanced_sommerfeld_coefficient_mJ_per_K2_per_mol_of_atoms": 0.93, "density_g_per_cm3": 5.91, "volume_Å3_per_atom": 26.76, "magnetic_order": "none", "formation_energy_with_spin_orbit_eV_per_atom": -1.653, "band_gap_with_spin_orbit_eV": 0.0, "states_at_fermi_level_with_spin_orbit_per_eV_per_atom": 0.39, "dimensions_of_bonding": 3, "is_polar": false, "nearest_neighbours_Å": {"Y–Ga": 2.82, "Y–Se": 2.91, "Y–Te": 3.09}, "neighbours": {"Y1": "1 Ga at 2.82 Å, 2 Se at 2.91 Å and 3 Te (2 at 3.11 and 1 at 3.16 Å)", "Y2": "1 Ga at 2.82 Å, 2 Se at 2.91 Å and 3 Te (2 at 3.09 and 1 at 3.14 Å)", "Ga": "6 Y at 2.82 Å [octahedron]", "Te1": "6 Y (4 at 3.09 and 2 at 3.16 Å)", "Te2": "6 Y (2 at 3.09, 2 at 3.11 and 2 at 3.14 Å)", "Se": "6 Y at 2.91 Å"}, "shortest_distances_of_other_pairs_Å": {"Y–Y": 3.9}, "lowest_mixture_of_other_formulas": [{"formula": "Y6GaTe5", "space_group": "C2/m", "share_of_atoms": 0.556, "formation_energy_eV_per_atom": -1.497, "structure_is_from": "Alexandria"}, {"formula": "Y5GaSe4", "space_group": "I4/m", "share_of_atoms": 0.37, "formation_energy_eV_per_atom": -1.856, "structure_is_from": "Alexandria"}, {"formula": "Y2TeSe", "space_group": "P6_3/mmc", "share_of_atoms": 0.074, "formation_energy_eV_per_atom": -1.85, "structure_is_by_analogy": true}], "energy_above_that_mixture_meV_per_atom": -2}, "structure": {"cell": {"a": 7.266, "b": 12.574, "c": 7.432, "beta": 108.93}, "sites": [["Y", "4i", 0.2488, 0, 0.7771], ["Y", "8j", 0.2353, 0.1619, 0.2208], ["Ga", "2a", 0, 0, 0], ["Te", "2d", 0, 0.5, 0.5], ["Te", "4h", 0, 0.1701, 0.5], ["Se", "4g", 0, 0.3341, 0]], "relaxed_in": "r²SCAN+rVV10", "before_relaxation": {"source": "a calculated one from the Alexandria database", "space_group": "C2/m", "cell": {"a": 7.312, "b": 12.637, "c": 7.488, "beta": 108.91}, "sites": [["Y", "4i", 0.2497, 0, 0.7775], ["Y", "8j", 0.2356, 0.1625, 0.2206], ["Ga", "2a", 0, 0, 0], ["Te", "2d", 0, 0.5, 0.5], ["Te", "4h", 0, 0.1698, 0.5], ["Se", "4g", 0, 0.3341, 0]]}}, "notes_on_the_results": {"notes": ["Through its 3 Te and 2 Se, each Y shares edges with 8 Y, and corners with 9 Y (Y–Se/Te–Y 82 to 180°). That count leaves out Ga.", "The formation energy is relative to hcp Y (ferromagnetic in r²SCAN+rVV10, unlike the real metal; the moments lower that metal by about 40 meV per Y atom), α-Ga, trigonal Te and trigonal Se.", "The relaxed crystal is itself among the listed phases, one from Alexandria.", "No lower state came from starting with parallel spins."], "on_the_method": {"known_error": "On compounds with a large volume per atom in our tests, it missed measured formation enthalpies by 0.06 eV per atom and volumes by 1.7% on average. Its competing phases and elements may have used any of our builds. Put on one zero, their energies agreed within 0.13 meV per atom in nine of ten, but about one magnetic run in fifty ended in another state."}}, "run_times": {"relaxation_and_ground_state": ["The learned potential PET-MAD, first guess at the structure, which DFT may not use (12 atoms): 14 s on 4 vCPUs (AMD EPYC).", "r²SCAN+rVV10 single point, 2 runs (12 atoms): 18 s (96 k-points, light settings) and 22 s (30 k-points, spin-polarised) on 4 vCPUs (AMD EPYC).", "r²SCAN+rVV10 single point, 3 runs (12 atoms): from 8 s (96 k-points, spin-polarised, light settings) to 17 s (288 k-points) on 16 vCPUs (AMD EPYC), summing to 37 s.", "r²SCAN+rVV10 relaxation (12 atoms, 5×5×5 k-mesh, 5 steps): 20 s on 16 vCPUs (AMD EPYC).", "r²SCAN+rVV10 single point with band energies (12 atoms, 160 k-points, bands at 241 k-points): 21 s on 16 vCPUs (AMD EPYC).", "r²SCAN+rVV10 single point with density of states (12 atoms, 63 k-points, 504-point k-mesh for the density of states): 16 s on 16 vCPUs (AMD EPYC).", "r²SCAN+rVV10+SOC single point with density of states (12 atoms, 63 k-points, 504-point k-mesh for the density of states): 44 s on 16 vCPUs (AMD EPYC).", "Together these used 40 vCPU-minutes."]}}